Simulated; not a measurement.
{"formula": "Mg2AgAu2", "space_group": "C2/m", "property": "relaxed structure and formation energy", "method": {"name": "r²SCAN", "program": "dft", "known_error": "On alloys and other crystals with few anions or none in our tests, it missed measured formation enthalpies by 0.05 eV per atom and volumes by 1.5% on average. Its competing phases and elements may have used any of our builds. Put on one zero, their energies agreed within 0.13 meV per atom in nine of ten, but about one magnetic run in fifty ended in another state."}, "notes": ["The values with spin–orbit coupling rest on a further run, with no atom moved. All the others leave it out.", "The hull is built from a list of measured and predicted phases of these elements, in the same method. Most of those were relaxed by a learned potential and then loosely by DFT, which in a few left the potential's cell as it was.", "In our tests the cohesive energies of 22 transition metals missed by 0.4 eV per atom on average, and a compound carries its elements' errors in proportion.", "The states at the Fermi level are averaged over about 0.1 eV.", "The formation energy is relative to hcp Mg, fcc Ag and fcc Au.", "Our list of phases has no other structure of this formula, so none was compared."], "structure": {"cell": {"a": 7.717, "b": 4.747, "c": 5.252, "beta": 114.53}, "sites": [["Mg", "4i", 0.393, 0, 0.1967], ["Ag", "2a", 0, 0, 0], ["Au", "4i", 0.2087, 0, 0.6195]], "relaxed_in": "r²SCAN", "before_relaxation": {"source": "a calculated one from the Alexandria database", "space_group": "C2/m", "cell": {"a": 7.953, "b": 4.683, "c": 5.458, "beta": 117.53}, "sites": [["Mg", "4i", 0.3968, 0, 0.1959], ["Ag", "2a", 0, 0, 0], ["Au", "4i", 0.2078, 0, 0.6207]]}}, "values": {"formation_energy_eV_per_atom": -0.389, "energy_above_hull_meV_per_atom": 100, "cohesive_energy_eV_per_atom": 3.02, "band_gap_eV": 0.0, "states_at_fermi_level_per_eV_per_atom": 0.26, "unenhanced_sommerfeld_coefficient_mJ_per_K2_per_mol_of_atoms": 0.61, "density_g_per_cm3": 10.44, "volume_Å3_per_atom": 17.5, "magnetic_order": "none", "formation_energy_with_spin_orbit_eV_per_atom": -0.397, "band_gap_with_spin_orbit_eV": 0.0, "states_at_fermi_level_with_spin_orbit_per_eV_per_atom": 0.26, "dimensions_of_bonding": 3, "is_polar": false, "nearest_neighbours_Å": {"Mg–Au": 2.76, "Mg–Ag": 2.77}, "neighbours": {"Mg": "5 Au at 2.76 to 3.09 Å, 3 Ag (1 at 2.77 and 2 at 2.84 Å) and 2 Mg at 2.92 and 3.13 Å", "Ag": "6 Mg (2 at 2.77 and 4 at 2.84 Å) and 8 Au (2 at 2.97, 2 at 3.04 and 4 at 3.31 Å)", "Au": "5 Mg at 2.76 to 3.09 Å, 3 Au (2 at 2.88 and 1 at 2.93 Å) and 4 Ag (1 at 2.97, 1 at 3.04 and 2 at 3.31 Å)"}, "lowest_mixture_of_other_formulas": [{"formula": "MgAu", "space_group": "Pm-3m", "share_of_atoms": 0.8, "formation_energy_eV_per_atom": -0.61, "structure_is_from": "the Materials Project"}, {"formula": "Ag", "share_of_atoms": 0.2}], "energy_above_that_mixture_meV_per_atom": 100}, "notes_on_the_results": {"notes": ["DFT reaches this structure both by itself and after a learned potential has taken the relaxation's first steps. No distortion of lower symmetry was looked for, except any that an order of spins or orbitals brings, so the crystal may be unstable against one.", "No lower state came from starting with parallel spins."]}, "run_times": {"relaxation_and_ground_state": ["The learned potential PET-MAD, first guess at the structure, which DFT may not use (5 atoms): 10 s on 4 vCPUs (AMD EPYC).", "r²SCAN single point, 6 runs (5 atoms): from 11 s (100 k-points, spin-polarised) to 20 s (384 k-points, spin-polarised, light settings) on 4 vCPUs (Intel Xeon), summing to 84 s.", "r²SCAN relaxation, 2 runs (5 atoms): 13 s (448 k-points, 12 steps) and 15 s (1,089 k-points, 6 steps) on 16 vCPUs (Intel Xeon).", "r²SCAN relaxation (5 atoms, 160 k-points, 7 steps): 18 s on 4 vCPUs (Intel Xeon).", "r²SCAN single point with band energies (5 atoms, 567 k-points, bands at 716 k-points): 10 s on 16 vCPUs (Intel Xeon).", "r²SCAN single point with density of states (5 atoms, 231 k-points, 1,848-point k-mesh for the density of states): 11 s on 16 vCPUs (Intel Xeon).", "r²SCAN+SOC single point with density of states (5 atoms, 231 k-points, 1,848-point k-mesh for the density of states): 27 s on 16 vCPUs (Intel Xeon).", "Together these used 28 vCPU-minutes."]}}